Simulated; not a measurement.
{"title": "H₂S forming from SH and a neighbouring SH, on bare zinc-blende ZnS(110) (after 2 HF)", "sort": "an anion's removal by a neighbour's proton", "process": "chemical etching, by neutral molecules or atoms in a vacuum, with no ions, light or solvent", "equation": "*SH + *SH → *S + H₂S(g)", "notation": "A star marks an atom that is bound to the rest of the solid, a dot a dangling bond, and (g) one molecule or atom in the gas.", "surface": "bare zinc-blende ZnS(110). The surface had already been through *Zn + *S + HF(g) → *Zn–F + *S–H. Then came *Zn + *S + HF(g) → *Zn–F + *S–H. Each earlier step gave the lowest such product that a search found, whatever its barrier. Their halogens were then tried in other places nearby, which gave no form over 0.1 eV lower. The search for paths began from the prepared form, but the energies count from one that was found later, and that r²SCAN+rVV10 puts 0.24 eV lower (with Zn50–S60 formed, and S44–Zn50 and Zn50–S59 parted).", "series": [{"series": "An anion takes a neighbour's proton and leaves (the earlier steps: 2 × HF)", "what_changes": "the surface and its site", "here": "bare zinc-blende ZnS(110); SH"}], "method": {"slab": "The slab was cut from the bulk crystal, with 5 atomic layers and a bare, relaxed back. The lowest 2 are held. For this record DFT relaxed all but the 24 held atoms of the slab's 64 (Zn₃₀H₂S₃₀F₂), in a periodic cell of 11.39 by 10.74 Å at 90° (1.22 nm²) that is 22.5 Å high.", "dft": "Plane-wave PAW DFT, with a cutoff of 570 eV (around which the plane waves fade out), a 2×2 mesh of k-points shifted from Γ by 0.5 and 0.5 of a step, Gaussian smearing of 0.01 eV and a dipole correction. Each gas is one molecule in a box, at the same cutoff. Structures were converged on r²SCAN+rVV10's own forces, to 0.03 eV/Å unless a doubt says otherwise, by our optimiser, in which a learned potential only chooses the next point. Each energy is then a single point with a search for lower electronic states, magnetic ones included. The values in HSE06-D3(BJ), rev-vdW-DF2, RPBE and ωB97M-V are such single points on r²SCAN+rVV10's structures, and not those methods' own minima or saddles. RPBE has no dispersion term, so can put a state that dispersion binds, as it does a large adsorbed molecule, far too high.", "search": "Paths were searched with the potential PET-MAD (PET-MAD-S 1.6, learned from r²SCAN without spin), with D3(BJ) added. From 2 choices of reacting atoms it relaxed 283 poses with the bonds half made, tried to climb from 7 of them to saddles, and drove the bonds from 30 other starts, and found 5 paths, repeats included. 4 of the lowest paths were then tried in DFT. The record gives the lowest, preferring those without side reactions. Each saddle has a negative curvature in DFT, and was followed down on both sides. A lower path, or another reaction altogether, may exist. Beside those counts, a second search from 22 new starts, with another learned potential, offered DFT two further paths. The lowest product was also sought by a second search, from new starts. DFT also relaxed another form of the surface before the step, which this case's own runs had met.", "zero_point_terms": "They are harmonic, from the vibrations of 17 atoms at and around the reacting bonds, with all the others held.", "warnings": "The optimiser's points go through the program's interface for dynamics, which can warn of a trajectory's energy whenever the search jumps to an unrelated structure. A real change of electronic state at a given structure shows against its single point, and is then listed as a doubt."}, "known_errors": ["This sort of step hasn't been checked against measurements. Where 17 saddles from the same search were set against experiments, mostly for small molecules on silicon and metals, r²SCAN+rVV10's energy from the gas was off by 0.38 eV on average (70% of their mean size), and too low in 16.", "In a random 44 steps with a whole barrier, a harder search from another seed moved that by a mean 0.04 eV (3%), and lowered no highest saddle by over 0.05 eV, but in two it found only a barrier 0.3 or 0.5 eV (5 or 48%) higher. Of eight with a partial or stray path, it lowered one by 1.05 eV (75% of those barriers' mean). Of 11 with no barrier, it gave a saddle in one. ", "Energies are electronic ones, extrapolated to no smearing, with no zero-point, thermal or entropy terms and no spin–orbit coupling. They hold for this slab and coverage, and the slab's size wasn't varied for this case.", "A surface that earlier steps prepared may not be in its lowest form. "], "doubts": ["Some of these results are doubtful; see the notes after them."], "reacting_bonds": {"mechanism_searched": "A proton moves from SH to SH, which leaves as H₂S.", "site_and_mechanism": "directly", "bonds_to_form": ["S59–H62"], "bonds_to_break": ["S55–H62"], "bonds_free_to_break_or_stay": ["S59–Zn38", "S59–Zn50", "S59–Zn54"]}, "outcome": "One saddle was found on the path.", "values": [{"quantity": "barrier", "definition": "The energy of the saddle less that of the surface before the step.", "eV": {"r²SCAN+rVV10": 1.46, "HSE06-D3(BJ)": 1.49, "rev-vdW-DF2": 1.38, "RPBE": 1.39, "ωB97M-V": 1.56}, "agreement": "The slab's 4 methods with dispersion span 0.18 eV, or 12% of r²SCAN+rVV10's value.", "zero_point_term_to_add_eV": {"r²SCAN+rVV10": -0.03}}, {"quantity": "reverse barrier", "definition": "The energy of the saddle less that of the path's end.", "eV": {"r²SCAN+rVV10": 1.94, "HSE06-D3(BJ)": 1.91, "rev-vdW-DF2": 1.79, "RPBE": 1.87, "ωB97M-V": 2.02}, "agreement": "The slab's 4 methods with dispersion span 0.23 eV, or 12% of r²SCAN+rVV10's value.", "zero_point_term_to_add_eV": {"r²SCAN+rVV10": -0.02}}, {"quantity": "reaction energy", "definition": "The energy of the products apart less that of the surface before the step. It's negative where the step releases energy. The surface after was relaxed from this path's end, and may not be in its lowest form.", "eV": {"r²SCAN+rVV10": 0.27, "HSE06-D3(BJ)": 0.38, "rev-vdW-DF2": 0.26, "RPBE": -0.25, "ωB97M-V": 0.2}, "agreement": "The slab's 4 methods with dispersion agree on the sign, and span 0.18 eV, or 67% of r²SCAN+rVV10's value. RPBE, without dispersion, has the opposite sign to r²SCAN+rVV10.", "zero_point_term_to_add_eV": {"r²SCAN+rVV10": -0.08}}, {"quantity": "reaction energy before anything leaves", "definition": "The energy of the path's end less that of the surface before the step.", "eV": {"r²SCAN+rVV10": -0.47, "HSE06-D3(BJ)": -0.42, "rev-vdW-DF2": -0.41, "RPBE": -0.48, "ωB97M-V": -0.46}, "agreement": "The slab's 4 methods with dispersion agree on the sign, and span 0.06 eV, or 13% of r²SCAN+rVV10's value. RPBE, without dispersion, has the same sign as r²SCAN+rVV10.", "zero_point_term_to_add_eV": {"r²SCAN+rVV10": -0.01}}, {"quantity": "desorption energy of what leaves", "definition": "The energy of the products apart less that of the path's end. It includes the surface's relaxation afterwards, and no barrier to it was searched for.", "eV": {"r²SCAN+rVV10": 0.75, "HSE06-D3(BJ)": 0.8, "rev-vdW-DF2": 0.67, "RPBE": 0.23, "ωB97M-V": 0.66}, "agreement": "The slab's 4 methods with dispersion agree on the sign, and span 0.14 eV, or 19% of r²SCAN+rVV10's value. RPBE, without dispersion, has the same sign as r²SCAN+rVV10.", "zero_point_term_to_add_eV": {"r²SCAN+rVV10": -0.07}}], "rate_constants": {"about": "log₁₀ of rates in s⁻¹ over one saddle at one site, by harmonic transition-state theory. Each takes its method's energies, and r²SCAN+rVV10's quantum vibrations of the atoms that the zero-point terms cover, with those under 50 cm⁻¹ raised to that. The spread is that of the methods with dispersion. It isn't the whole error, since tunnelling, other paths, anharmonic motion and the other atoms' entropy are left out. None is given where a barrier is too low for the theory, or from a molecule that the method binds by under 3kT. They haven't been checked against measurements, and aren't rates of growth or etching.", "tables": [{"of": "From the surface before the step over the saddle.", "rates": [{"celsius": 25, "log10_per_second": {"r²SCAN+rVV10": -11.5, "HSE06-D3(BJ)": -11.8, "rev-vdW-DF2": -10.1, "RPBE": -10.3, "ωB97M-V": -13.2}, "spread_in_decades": 3.1}, {"celsius": 250, "log10_per_second": {"r²SCAN+rVV10": -0.9, "HSE06-D3(BJ)": -1.1, "rev-vdW-DF2": -0.2, "RPBE": -0.2, "ωB97M-V": -1.9}, "spread_in_decades": 1.7}, {"celsius": 600, "log10_per_second": {"r²SCAN+rVV10": 4.7, "HSE06-D3(BJ)": 4.5, "rev-vdW-DF2": 5.1, "RPBE": 5.1, "ωB97M-V": 4.1}, "spread_in_decades": 1.0}]}, {"of": "Backwards from the path's end over the saddle.", "rates": [{"celsius": 25, "log10_per_second": {"r²SCAN+rVV10": -19.3, "HSE06-D3(BJ)": -18.8, "rev-vdW-DF2": -16.9, "RPBE": -18.3, "ωB97M-V": -20.8}, "spread_in_decades": 3.9}, {"celsius": 250, "log10_per_second": {"r²SCAN+rVV10": -5.3, "HSE06-D3(BJ)": -5.0, "rev-vdW-DF2": -3.9, "RPBE": -4.7, "ωB97M-V": -6.2}, "spread_in_decades": 2.3}, {"celsius": 600, "log10_per_second": {"r²SCAN+rVV10": 2.1, "HSE06-D3(BJ)": 2.3, "rev-vdW-DF2": 3.0, "RPBE": null, "ωB97M-V": 1.6}, "spread_in_decades": 1.4}]}]}, "notes": ["A separate search over sites and conformers found no product of this equation alone that lies more than 0.05 eV below this path's."], "states": {"about": "All of these are r²SCAN+rVV10's, unless a key names another method. An atom's number is its place in the cell, and a bonded neighbour is any atom within about 1.3 times the sum of the covalent radii, which at a saddle can be a mere contact. Energies count from the surface before the step, with any arriving gas far away. An imaginary wavenumber is from DFT's curvature along a direction that the optimiser's model gave, so its size is a lower limit. Stiff vibrations are the harmonic ones above 1300 cm⁻¹, of the atoms around the reacting bonds alone. A slab's gap and edges are those of the whole thin slab at its k-points, surface states and underside included, so they aren't the material's own. Those points omit Γ, so they can overstate even the slab's gap, and serve only to compare states. Where a molecule has no bound empty level, its LUMO is a state of its box. The dipole is the whole cell's, and is positive where its positive end is on top.", "in_order": [{"state": "the surface before the step", "is": "a minimum", "energy_eV": 0.0, "lengths_Å": {"S59–H62": 3.05, "S55–H62": 1.35, "S59–Zn38": 2.31, "S59–Zn50": 3.5, "S59–Zn54": 2.35}, "stiff_vibrations_per_cm": [2553, 2656], "bonded_neighbours_Å": {"Zn38": "S59 2.31, S32 2.32, S47 2.34, S43 2.34", "Zn50": "F61 1.77, F63 1.89, S60 2.29", "Zn54": "F63 1.97, S57 2.27, S48 2.32, S59 2.35", "S55": "H62 1.35, Zn52 2.27, Zn40 2.34", "S59": "H64 1.35, Zn38 2.31, Zn54 2.35", "H62": "S55 1.35"}, "bader_charges_e": {"Zn38": 0.96, "Zn50": 1.28, "Zn54": 1.06, "S55": -0.47, "S59": -0.43, "H62": 0.08}, "gap_eV": {"r²SCAN+rVV10": 3.57, "HSE06-D3(BJ)": 4.28}, "band_edges_from_the_vacuum_eV": {"r²SCAN+rVV10": {"highest_filled": -6.66, "lowest_empty": -3.08}, "HSE06-D3(BJ)": {"highest_filled": -7.11, "lowest_empty": -2.83}}, "dipole_e_Å": -0.09, "angles_deg": {"Zn54–S59–Zn38": 103}}, {"state": "the path's start", "is": "a minimum", "energy_eV": 0.0, "lengths_Å": {"S59–H62": 3.05, "S55–H62": 1.35, "S59–Zn38": 2.31, "S59–Zn50": 3.5, "S59–Zn54": 2.35}}, {"state": "the saddle", "is": "a saddle", "energy_eV": 1.46, "lengths_Å": {"S59–H62": 1.4, "S55–H62": 2.16, "S59–Zn38": 2.45, "S59–Zn50": 3.62, "S59–Zn54": 3.38}, "angles_deg": {"S55–H62–S59": 165, "Zn38–S59–H62": 96, "Zn50–S59–H62": 53, "Zn54–S59–H62": 115}, "imaginary_wavenumber_per_cm": 45, "stiff_vibrations_per_cm": [2012, 2648], "bonded_neighbours_Å": {"Zn38": "S43 2.30, S47 2.32, S32 2.32, S59 2.45", "Zn50": "F61 1.76, F63 1.97, S44 2.29", "Zn54": "F63 1.90, S57 2.20, S48 2.25", "S55": "Zn52 2.19, Zn40 2.23", "S59": "H64 1.35, H62 1.40, Zn38 2.45", "H62": "S59 1.40"}, "bader_charges_e": {"Zn38": 0.96, "Zn50": 1.27, "Zn54": 1.07, "S55": -0.92, "S59": -0.07, "H62": 0.16}, "gap_eV": {"r²SCAN+rVV10": 2.88, "HSE06-D3(BJ)": 3.56}, "dipole_e_Å": -0.4, "other_bonds_since_the_reactants": "S44–Zn50 formed, and Zn50–S60 parted"}, {"state": "the path's end", "is": "a minimum", "energy_eV": -0.47, "lengths_Å": {"S59–H62": 1.37, "S55–H62": 2.3, "S59–Zn38": 4.55, "S59–Zn50": 4.31, "S59–Zn54": 5.5}, "stiff_vibrations_per_cm": [2310, 2685], "bonded_neighbours_Å": {"Zn38": "F63 1.98, S43 2.27, S47 2.28, S32 2.29", "Zn50": "F61 1.97, F63 2.11, S44 2.30, S55 2.35", "Zn54": "F61 1.98, F63 2.14, S48 2.31, S57 2.34", "S55": "Zn52 2.34, Zn40 2.34, Zn50 2.35", "S59": "H64 1.34, H62 1.37, Zn49 2.49", "H62": "S59 1.37"}, "bader_charges_e": {"Zn38": 1.06, "Zn50": 1.18, "Zn54": 1.17, "S55": -0.95, "S59": -0.05, "H62": 0.11}, "gap_eV": {"r²SCAN+rVV10": 3.33, "HSE06-D3(BJ)": 4.07}, "dipole_e_Å": 0.28, "other_bonds_since_the_reactants": "Zn38–F63, S44–Zn50, Zn49–S59, Zn50–S55 and Zn54–F61 formed, and Zn50–S60 parted"}, {"state": "the surface after the step", "is": "a minimum", "bonded_neighbours_Å": {"Zn38": "F63 1.97, S43 2.28, S47 2.28, S32 2.29", "Zn50": "F61 1.97, F63 2.12, S44 2.32, S55 2.34", "Zn54": "F61 1.97, F63 2.13, S48 2.32, S57 2.33", "S55": "Zn40 2.31, Zn52 2.31, Zn50 2.34"}, "bader_charges_e": {"Zn38": 1.06, "Zn50": 1.18, "Zn54": 1.18, "S55": -0.93}, "gap_eV": {"r²SCAN+rVV10": 3.4, "HSE06-D3(BJ)": 4.14}, "band_edges_from_the_vacuum_eV": {"r²SCAN+rVV10": {"highest_filled": -6.51, "lowest_empty": -3.11}, "HSE06-D3(BJ)": {"highest_filled": -6.95, "lowest_empty": -2.81}}, "dipole_e_Å": 0.0, "other_bonds_since_the_reactants": "Zn38–F63, S44–Zn50, Zn50–S55 and Zn54–F61 formed, and Zn50–S60 parted"}, {"state": "the leaving gas", "is": "a molecule of H₂S", "lengths_Å": {"S59–H62": 1.34}, "stiff_vibrations_per_cm": [2706, 2719], "bonded_neighbours_Å": {"S59": "H62 1.34, H64 1.34", "H62": "S59 1.34"}, "bader_charges_e": {"S59": 0.06, "H62": -0.03}, "homo_lumo_gap_eV": {"r²SCAN+rVV10": 6.18, "HSE06-D3(BJ)": 6.45}}]}, "structures": {"about": "Positions in Å of the reacting groups and the atoms that hold them, with the vacuum along +z. The minima and saddles are r²SCAN+rVV10's. The slab is periodic in its plane, so two bonded atoms may be printed a cell apart.", "the path's start": "S32 1.90 4.01 9.91; Zn38 1.90 2.71 11.83; Zn40 5.71 2.75 11.87; S43 3.82 1.37 11.81; S44 3.76 6.62 11.96; S47 0.02 1.33 11.84; S48 0.01 6.72 11.78; Zn49 3.94 -0.35 13.26; Zn50 2.28 7.34 14.75; Zn52 7.70 5.02 13.35; Zn54 0.00 5.26 13.59; S55 5.78 3.94 13.88; S57 -1.82 3.95 13.90; S59 1.99 4.01 13.73; S60 1.95 9.36 13.72; F61 3.77 6.65 15.42; H62 4.89 4.92 13.57; F63 0.55 6.59 14.94; H64 1.46 3.09 14.56", "the saddle": "S32 1.90 3.99 9.99; Zn38 1.97 2.56 11.81; Zn40 5.72 2.79 11.99; S43 3.89 1.30 11.77; S44 3.74 6.74 11.89; S47 0.01 1.33 11.87; S48 -0.03 6.82 11.68; Zn49 3.91 -0.42 13.26; Zn50 3.15 6.71 14.10; Zn52 7.49 4.95 13.43; Zn54 -0.28 5.49 13.47; S55 5.59 3.94 13.89; S57 -1.84 4.01 13.90; S59 2.14 3.23 14.16; S60 1.98 9.27 13.79; F61 4.01 6.85 15.64; H62 3.45 3.72 14.08; F63 1.38 5.87 14.33; H64 2.58 1.98 14.41", "the path's end": "S32 1.90 4.04 9.85; Zn38 1.91 2.51 11.55; Zn40 5.64 2.77 11.91; S43 3.83 1.32 11.82; S44 3.76 6.71 11.83; S47 -0.03 1.34 11.83; S48 0.04 6.71 11.84; Zn49 3.79 -0.17 13.61; Zn50 3.48 5.17 13.51; Zn52 7.63 5.00 13.40; Zn54 0.28 5.15 13.53; S55 5.53 4.06 13.85; S57 -1.73 4.02 13.89; S59 3.75 1.38 15.55; S60 1.91 9.31 13.86; F61 1.89 5.74 14.52; H62 4.61 2.32 15.04; F63 1.91 3.85 13.01; H64 4.72 0.76 16.25"}, "notes_on_the_results": {"doubts": ["Another proposed path, which might be lower, came to nothing in DFT. It reacted in another way first.", "At the saddle none of the step's own bonds is clearly forming or breaking: each is either well beyond a bond's length or little changed by the unstable mode, in which Zn50 moves most. So it's either a very loose saddle or that of another motion on the way, such as a group's turning. Values that rest on it are this path's, and a better path may lie lower."]}, "run_times": ["search for the lowest product with the learned potential PET-MAD and D3(BJ), 3 runs (62 to 64 atoms): 104 to 219 s each on 16 vCPUs (AMD EPYC).", "r²SCAN+rVV10 relaxation, with the learned potential PET-MAD choosing the steps, 13 runs (60 to 64 atoms): 49 to 331 s each on 16 vCPUs (AMD EPYC, Intel Xeon).", "r²SCAN+rVV10 single point, with a search for lower electronic states, 18 runs (60 to 64 atoms): 78 to 275 s each on 16 vCPUs (AMD EPYC, AMD EPYC 9755, Intel Xeon, Intel Xeon 6975P-C, Intel Xeon Platinum 8488C).", "r²SCAN+rVV10 relaxation of a molecule in the DFT code, with the learned potential PET-MAD choosing the steps, 3 runs (2 to 3 atoms): 11 to 14 s each on 8 vCPUs (AMD EPYC, AMD EPYC 9755).", "r²SCAN+rVV10 single point of a molecule in the DFT code, with a search for lower electronic states, 3 runs (2 to 3 atoms): 17 to 78 s each on 8 vCPUs (AMD EPYC, AMD EPYC 9755, Intel Xeon).", "relaxations with the learned potential PET-MAD and D3(BJ), 3 runs (61 to 64 atoms): 78 to 297 s each on 8 vCPUs (AMD EPYC, Intel Xeon).", "search for the step's paths with the learned potential PET-MAD and D3(BJ), 2 runs (64 atoms): 1,561 to 1,988 s each on 16 vCPUs (AMD EPYC).", "starts for a second search with the learned potential PET-MAD and D3(BJ), 2 runs (64 atoms): 191 to 250 s each on 8 vCPUs (AMD EPYC, Intel Xeon).", "searches for saddles and their ends with a learned potential, and not DFT, 2 runs (64 atoms): 40 to 43 s each on one shared H100.", "single points on a second search's paths with the learned potential PET-MAD and D3(BJ), 2 runs (64 atoms): 88 to 104 s each on 4 vCPUs (AMD EPYC, Intel Xeon).", "r²SCAN+rVV10 search for saddles and their ends in the DFT code, with the learned potential PET-MAD choosing the steps, 2 runs (64 atoms): 6,167 to 10,500 s each on 16 vCPUs (AMD EPYC).", "first guesses at the step's saddles with the learned potential PET-MAD and D3(BJ) (64 atoms): 235 s on 16 vCPUs (AMD EPYC).", "relaxations with a learned potential, and not DFT (61 atoms): 16 s on one shared H100.", "checks of the proposed structures with the learned potential PET-MAD and D3(BJ) (64 atoms): 24 s on 8 vCPUs (AMD EPYC).", "rev-vdW-DF2 single point of a molecule in the DFT code, with a search for lower electronic states, 2 runs (3 atoms): 15 to 27 s each on 8 vCPUs (AMD EPYC 9755, Intel Xeon).", "RPBE single point of a molecule in the DFT code, with a search for lower electronic states, 2 runs (3 atoms): 9 to 17 s each on 8 vCPUs (AMD EPYC 9755, Intel Xeon).", "HSE06-D3(BJ) single point of a molecule in the DFT code, with a search for lower electronic states, 2 runs (3 atoms): 13 to 19 s each on 8 vCPUs (AMD EPYC, AMD EPYC 9755).", "ωB97M-V single point of a molecule in the DFT code, with a search for lower electronic states, 2 runs (3 atoms): 36 to 75 s each on 8 vCPUs (AMD EPYC, AMD EPYC 9755).", "rev-vdW-DF2 single point, with a search for lower electronic states, 2 runs (61 to 64 atoms): 71 to 76 s each on 16 vCPUs (AMD EPYC, Intel Xeon 6975P-C).", "RPBE single point, with a search for lower electronic states, 2 runs (61 to 64 atoms): 36 to 96 s each on 16 vCPUs (AMD EPYC, Intel Xeon).", "HSE06-D3(BJ) single point, with a search for lower electronic states, 2 runs (61 to 64 atoms): 24 to 25 s each on one H100.", "ωB97M-V single point, with a search for lower electronic states, 2 runs (61 to 64 atoms): 50 to 60 s each on one H100.", "r²SCAN+rVV10 force constants by finite differences in the DFT code, 5 runs (61 to 64 atoms): 717 to 1,904 s each on 16 vCPUs (AMD EPYC, Intel Xeon, Intel Xeon 6975P-C).", "r²SCAN+rVV10 force constants by finite differences in the DFT code, 2 runs (3 atoms): 51 to 65 s each on 8 vCPUs (AMD EPYC 9755, Intel Xeon).", "rev-vdW-DF2 single points on 3 structures in the DFT code, with a search for lower electronic states (64 atoms): 260 s on 16 vCPUs (Intel Xeon 6975P-C).", "RPBE single points on 3 structures in the DFT code, with a search for lower electronic states (64 atoms): 195 s on 16 vCPUs (Intel Xeon 6975P-C).", "HSE06-D3(BJ) single points on 3 structures in the DFT code, with a search for lower electronic states (64 atoms): 53 s on one H100.", "ωB97M-V single points on 3 structures in the DFT code, with a search for lower electronic states (64 atoms): 145 s on one H100."]}